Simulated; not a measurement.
{"material": "Ho on AlN(10-10)", "family": "contacts to nitride semiconductors", "design": {"semiconductor": "AlN", "face": "(10-10)", "contact": "Ho"}, "name": "Ho on AlN(10-10)", "semiconductor": "AlN", "semiconductor_face": "(10-10)", "contact": "Ho", "contact_structure": "hcp", "contact_space_group": "P6_3/mmc", "spin": "none, so any magnetic order is left out", "terminating_element": null, "segregated_element": null, "method": "Periodic cells of alternating semiconductor and contact, each with two interfaces and its own orientation of the contact, which takes the strain. The learned potential PET-MAD chose each cell's endings and arrangement. Our DFT code then relaxed all but the semiconductor's middle in r²SCAN (PAW, 480 eV). That build's own runs of the bulk crystals set its energies and levels against tables of the crystals' lattices, energies of formation and HSE06 band edges. Those tables and the comparison with measurements were made beforehand, with older builds of our DFT code. A barrier joins r²SCAN's Fermi level to the bulk's HSE06 band edges through the electrostatic potential in that middle, with spin–orbit coupling in the valence edge. It and the interface energy are means of the cell's two interfaces. The interface energy is against the bulk semiconductor and the strained contact, whose strain energy is the learned potential's, at the chemical potentials given, which are in the middle of any range that is left free, and against the pure element for any added atoms. That with no reservoir has each cell at the potentials that favour it least, of those that the two crystals allow. A relaxation has settled once its forces are under 0.12 eV/Å and the next step promises under 0.03 eV, or once they are under 0.35 eV/Å and two steps have gained under 0.03 eV.", "check_against_measurements": {"summary": "This method failed its comparison with measurements on such contacts. Against published electron barriers of 13 contacts on GaN and AlN, it was 1.16 eV off (root mean square), though studies of n-type and p-type layers differ by more than that among themselves. Within one study, the difference between two contacts was 1.00 eV off, which is worse than the 0.42 eV of predicting none. AlGaN₂, BN, most compounds and interface energies are unchecked. That comparison came before the search was made to favour stoichiometric faces, and a rerun of most of its cases was still worse than predicting none. The calculated gaps of GaN and AlN are 3.15 and 5.61 eV, against a measured 3.43 (Liu et al., MRS Proceedings) and 6.02 (Physical Review B 82, 075208, 2010). So these values are this method's, and aren't known to be a real contact's.", "properties": {}}, "notes": ["the 4f electrons of Ho are held in the core, as for a trivalent atom", "every interface is clean and at 0 K; the search lets the outer 3 to 4 Å of each crystal mix, which for a reactive metal can take up most or all of the contact, as that may be only 11 Å thick", "the search is short and can miss the lowest arrangement, and the barriers have no image lowering or band bending", "the k-mesh is shifted to leave out the zone's centre, so states at a band's very edge aren't sampled; a negative barrier means that the Fermi level lies in the band, and its size is rough", "VASP supplied the band edges' small steps from the k-mesh to the true extrema, and the spin–orbit shift", "the learned potential was given Y in place of Ho", "in choosing the cells, any more or less N than a stoichiometric face has was priced at whichever end of the semiconductor's range of chemical potentials favours it least"], "caution": "Some of these results are doubtful; see the notes after them.", "electron_barrier_eV": 2.23, "hole_barrier_eV": 3.38, "hse06_band_gap_eV": 5.61, "interface_energy_J_per_m2": null, "interface_energy_with_no_reservoir_J_per_m2": null, "values_are": "means over the cells", "cells_without_a_result": 0, "barrier_standard_error_eV": 0.27, "barrier_standard_error_is": "from the 0.27 eV by which such a contact's cells usually scatter", "chemical_potentials_against_the_elements_eV": {"Al": -1.63, "N": -1.63, "Ho": 0.0}, "cells": [{"contact_face": "(10-10)", "contact_strains_percent": [6.7, -3.8], "area_angstrom2": 61.8, "formula": "Al72Ho29N74", "electron_barrier_eV": 2.23, "hole_barrier_eV": 3.38, "interface_energy_J_per_m2": null, "rough_electron_barriers_at_the_semiconductors_upper_and_lower_faces_from_the_field_in_its_middle_eV": [2.1, 2.36], "k_mesh": [4, 4, 1], "largest_force_eV_per_angstrom": 0.085, "relaxation_settled": true, "thickest_mixed_layer_angstrom": 2.1, "contact_atoms": 29, "contact_atoms_over_3.6_angstrom_from_the_semiconductors": 13, "structure_from_the_learned_potential": {"lattice_angstrom": [[3.106, 4.974, 0.0], [-9.318, 4.974, 0.0], [1.923, -3.328, 39.405]], "species": ["Ho", "Ho", "Ho", "Al", "Ho", "Ho", "Ho", "N", "Ho", "Ho", "N", "N", "Al", "N", "Al", "N", "Al", "Al", "N", "Al", "N", "N", "N", "Al", "Al", "N", "Al", "N", "Al", "N", "Al", "Al", "N", "N", "N", "N", "N", "Al", "Al", "Al", "Al", "Al", "N", "Al", "N", "Al", "N", "Al", "N", "Al", "N", "Al", "N", "Al", "N", "Al", "N", "Al", "N", "Al", "N", "Al", "N", "Al", "N", "Al", "N", "Al", "N", "Al", "N", "Al", "N", "Al", "N", "Al", "N", "Al", "N", "Al", "N", "Al", "N", "Al", "N", "Al", "N", "Al", "N", "Al", "N", "Al", "N", "Al", "N", "Al", "N", "Al", "N", "Al", "N", "Al", "N", "Al", "N", "Al", "N", "Al", "N", "Al", "N", "Al", "N", "Al", "N", "Al", "N", "Al", "N", "Al", "N", "Al", "Al", "Al", "Al", "N", "N", "N", "N", "N", "N", "Al", "N", "Al", "Al", "N", "Al", "Al", "Al", "Al", "N", "N", "Al", "N", "N", "Al", "Al", "N", "N", "N", "Al", "N", "Al", "Ho", "Ho", "N", "Ho", "Ho", "Ho", "Ho", "Ho", "Ho", "Ho", "Ho", "Ho", "Ho", "Ho", "Ho", "Ho", "Ho", "Ho", "Ho", "Ho", "Ho", "Ho"], "cartesian_positions_angstrom": [[-6.549, 7.552, -16.042], [-3.514, 5.97, -15.853], [-0.482, 4.579, -15.246], [-5.683, 5.688, -13.823], [-4.615, 2.85, -13.471], [-4.737, 8.664, -13.416], [-1.627, 1.709, -13.094], [0.02, 5.048, -13.097], [1.437, 2.967, -13.005], [-3.103, 5.251, -11.785], [-3.089, 2.935, -11.516], [-3.114, 7.952, -11.384], [-6.206, 4.935, -11.226], [-6.266, 8.057, -11.256], [-0.03, 4.877, -11.2], [0.021, 2.965, -11.177], [-6.209, 9.959, -11.141], [-1.494, 7.472, -10.366], [1.518, 5.586, -10.354], [-4.698, 7.46, -10.338], [-4.731, 5.582, -10.32], [-1.475, 5.584, -10.314], [-7.739, 5.518, -10.294], [-1.597, 2.525, -10.296], [-7.751, 7.408, -10.198], [-4.651, 3.086, -8.586], [-4.656, 4.988, -8.531], [-4.658, 8.04, -8.55], [-1.557, 4.998, -8.522], [-1.572, 3.095, -8.534], [1.543, 4.989, -8.498], [-7.755, 4.949, -8.474], [1.559, 3.09, -8.487], [-0.003, 0.602, -7.636], [-3.107, 5.575, -7.639], [-0.005, 5.575, -7.623], [-6.207, 5.561, -7.618], [-3.097, 7.467, -7.639], [-3.118, 2.5, -7.619], [-0.013, 2.5, -7.606], [-6.199, 7.456, -7.597], [-3.106, 4.992, -5.825], [-3.11, 3.091, -5.845], [-0.001, 4.989, -5.816], [-0.004, 3.09, -5.837], [-6.208, 4.98, -5.813], [-3.103, 8.056, -5.853], [-0.001, 0.015, -5.816], [-6.208, 8.065, -5.834], [-4.659, 2.501, -4.931], [-1.553, 5.576, -4.931], [-1.553, 2.501, -4.931], [1.553, 5.576, -4.931], [-4.659, 7.475, -4.931], [-4.659, 5.576, -4.931], [1.553, 2.501, -4.931], [-7.765, 5.576, -4.931], [-1.553, 4.988, -3.138], [-1.553, 3.089, -3.138], [1.553, 4.988, -3.138], [1.553, 3.089, -3.138], [-4.659, 4.988, -3.138], [-4.659, 3.089, -3.138], [-7.765, 4.988, -3.138], [-4.659, 8.062, -3.138], [-3.106, 2.501, -2.242], [0.0, 5.576, -2.242], [0.0, 2.501, -2.242], [0.0, 0.602, -2.242], [-3.106, 7.475, -2.242], [-3.106, 5.576, -2.242], [-6.212, 7.475, -2.242], [-6.212, 5.576, -2.242], [0.0, 4.988, -0.448], [0.0, 3.089, -0.448], [0.0, 0.014, -0.448], [-6.212, 8.062, -0.448], [-3.106, 4.988, -0.448], [-3.106, 3.089, -0.448], [-6.212, 4.988, -0.448], [-3.106, 8.062, -0.448], [-1.553, 2.501, 0.448], [1.553, 5.576, 0.448], [1.553, 2.501, 0.448], [-7.765, 5.576, 0.448], [-4.659, 2.501, 0.448], [-1.553, 5.576, 0.448], [-4.659, 7.475, 0.448], [-4.659, 5.576, 0.448], [1.553, 4.988, 2.242], [1.553, 3.089, 2.242], [-7.765, 4.988, 2.242], [-4.659, 8.062, 2.242], [-1.553, 4.988, 2.242], [-1.553, 3.089, 2.242], [-4.659, 4.988, 2.242], [-4.659, 3.089, 2.242], [0.0, 2.501, 3.138], [0.0, 0.602, 3.138], [-6.212, 7.475, 3.138], [-6.212, 5.576, 3.138], [-3.106, 2.501, 3.138], [0.0, 5.576, 3.138], [-3.106, 7.475, 3.138], [-3.106, 5.576, 3.138], [0.0, 0.014, 4.931], [-6.212, 8.062, 4.931], [-6.212, 4.988, 4.931], [-3.106, 8.062, 4.931], [0.0, 4.988, 4.931], [0.0, 3.089, 4.931], [-3.106, 4.988, 4.931], [-3.106, 3.089, 4.931], [1.554, 2.498, 5.818], [-7.763, 5.573, 5.842], [-4.659, 7.476, 5.828], [-4.66, 5.579, 5.847], [-1.553, 2.499, 5.808], [1.553, 5.575, 5.83], [-4.658, 2.505, 5.821], [-1.556, 5.581, 5.835], [1.547, 4.974, 7.59], [-7.756, 4.981, 7.612], [-1.563, 4.982, 7.6], [-4.651, 4.99, 7.622], [-1.551, 3.086, 7.612], [-4.654, 3.092, 7.642], [1.552, 3.08, 7.642], [-4.657, 8.058, 7.666], [-0.003, 0.585, 8.5], [-0.002, 5.569, 8.494], [-0.016, 2.479, 8.491], [-6.212, 5.585, 8.541], [-3.087, 2.496, 8.502], [-3.088, 7.465, 8.525], [-3.103, 5.575, 8.546], [-6.223, 7.478, 8.536], [3.072, 5.002, 10.252], [-0.014, 4.929, 10.219], [-6.189, 4.998, 10.291], [-3.033, 3.094, 10.309], [-0.038, 3.025, 10.312], [-3.079, 4.972, 10.318], [-3.063, 8.066, 10.374], [-6.253, 8.057, 10.428], [-4.651, 7.479, 11.214], [-4.531, 2.533, 11.226], [1.521, 5.477, 11.238], [-1.527, 5.578, 11.247], [-7.787, 5.453, 11.296], [1.444, 2.393, 11.292], [-4.647, 5.579, 11.297], [-1.553, 2.445, 11.343], [-6.309, 9.156, 12.974], [-0.01, 5.163, 13.064], [-4.502, 7.885, 13.14], [-3.069, 6.162, 13.162], [-6.197, 4.816, 13.231], [0.227, 2.166, 14.368], [-3.147, 3.131, 14.456], [-4.748, 7.651, 15.692], [1.596, 4.515, 16.32], [-1.619, 5.858, 16.414], [-7.704, 5.946, 17.245], [-1.518, 2.675, 17.482], [-4.749, 4.371, 17.254], [-6.136, 8.437, 19.292], [0.034, 5.138, 19.517], [-3.156, 6.851, 19.477], [0.049, 1.803, 20.504], [-3.103, 3.493, 20.424], [-6.274, 5.224, 20.604], [1.664, 4.246, 22.526], [-1.508, 5.919, 22.608], [-4.635, 7.668, 22.811]]}, "structure_relaxed_in_r2scan": {"lattice_angstrom": [[3.106, 4.974, 0.0], [-9.318, 4.974, 0.0], [1.9, -3.387, 39.012]], "species": ["Ho", "Ho", "Ho", "Al", "Ho", "Ho", "Ho", "N", "Ho", "Ho", "N", "N", "Al", "N", "Al", "N", "Al", "Al", "N", "Al", "N", "N", "N", "Al", "Al", "N", "Al", "N", "Al", "N", "Al", "Al", "N", "N", "N", "N", "N", "Al", "Al", "Al", "Al", "Al", "N", "Al", "N", "Al", "N", "Al", "N", "Al", "N", "Al", "N", "Al", "N", "Al", "N", "Al", "N", "Al", "N", "Al", "N", "Al", "N", "Al", "N", "Al", "N", "Al", "N", "Al", "N", "Al", "N", "Al", "N", "Al", "N", "Al", "N", "Al", "N", "Al", "N", "Al", "N", "Al", "N", "Al", "N", "Al", "N", "Al", "N", "Al", "N", "Al", "N", "Al", "N", "Al", "N", "Al", "N", "Al", "N", "Al", "N", "Al", "N", "Al", "N", "Al", "N", "Al", "N", "Al", "N", "Al", "N", "Al", "Al", "Al", "Al", "N", "N", "N", "N", "N", "N", "Al", "N", "Al", "Al", "N", "Al", "Al", "Al", "Al", "N", "N", "Al", "N", "N", "Al", "Al", "N", "N", "N", "Al", "N", "Al", "Ho", "Ho", "N", "Ho", "Ho", "Ho", "Ho", "Ho", "Ho", "Ho", "Ho", "Ho", "Ho", "Ho", "Ho", "Ho", "Ho", "Ho", "Ho", "Ho", "Ho", "Ho"], "cartesian_positions_angstrom": [[-6.627, 7.651, -16.054], [-3.559, 6.161, -15.869], [-0.497, 4.709, -15.18], [-5.693, 5.801, -13.855], [-4.847, 2.926, -13.396], [-4.909, 8.942, -13.708], [-1.716, 1.767, -13.12], [0.009, 5.049, -13.046], [1.382, 2.998, -13.0], [-3.096, 5.232, -11.774], [-3.09, 2.964, -11.454], [-3.072, 7.948, -11.318], [-6.217, 4.925, -11.26], [-6.278, 8.114, -11.237], [-0.023, 4.886, -11.175], [0.024, 2.988, -11.116], [-6.204, 10.009, -11.185], [-1.483, 7.471, -10.344], [1.528, 5.601, -10.331], [-4.701, 7.482, -10.39], [-4.74, 5.594, -10.331], [-1.48, 5.586, -10.289], [-7.732, 5.537, -10.283], [-1.593, 2.531, -10.29], [-7.734, 7.427, -10.208], [-4.645, 3.101, -8.553], [-4.657, 5.005, -8.559], [-4.658, 8.043, -8.549], [-1.559, 4.998, -8.528], [-1.572, 3.098, -8.504], [1.55, 4.998, -8.521], [-7.752, 4.956, -8.501], [1.564, 3.098, -8.467], [0.003, 0.604, -7.628], [-3.108, 5.583, -7.633], [-0.001, 5.577, -7.613], [-6.206, 5.566, -7.612], [-3.099, 7.476, -7.653], [-3.118, 2.504, -7.617], [-0.008, 2.504, -7.615], [-6.194, 7.463, -7.611], [-3.108, 4.995, -5.839], [-3.109, 3.093, -5.825], [-0.001, 4.988, -5.828], [-0.003, 3.088, -5.822], [-6.208, 4.982, -5.828], [-3.104, 8.056, -5.84], [-0.0, 0.016, -5.831], [-6.207, 8.064, -5.822], [-4.659, 2.501, -4.931], [-1.553, 5.576, -4.931], [-1.553, 2.501, -4.931], [1.553, 5.576, -4.931], [-4.659, 7.475, -4.931], [-4.659, 5.576, -4.931], [1.553, 2.501, -4.931], [-7.765, 5.576, -4.931], [-1.553, 4.988, -3.138], [-1.553, 3.089, -3.138], [1.553, 4.988, -3.138], [1.553, 3.089, -3.138], [-4.659, 4.988, -3.138], [-4.659, 3.089, -3.138], [-7.765, 4.988, -3.138], [-4.659, 8.062, -3.138], [-3.106, 2.501, -2.242], [0.0, 5.576, -2.242], [0.0, 2.501, -2.242], [0.0, 0.602, -2.242], [-3.106, 7.475, -2.242], [-3.106, 5.576, -2.242], [-6.212, 7.475, -2.242], [-6.212, 5.576, -2.242], [0.0, 4.988, -0.448], [0.0, 3.089, -0.448], [0.0, 0.014, -0.448], [-6.212, 8.062, -0.448], [-3.106, 4.988, -0.448], [-3.106, 3.089, -0.448], [-6.212, 4.988, -0.448], [-3.106, 8.062, -0.448], [-1.553, 2.501, 0.448], [1.553, 5.576, 0.448], [1.553, 2.501, 0.448], [-7.765, 5.576, 0.448], [-4.659, 2.501, 0.448], [-1.553, 5.576, 0.448], [-4.659, 7.475, 0.448], [-4.659, 5.576, 0.448], [1.553, 4.988, 2.242], [1.553, 3.089, 2.242], [-7.765, 4.988, 2.242], [-4.659, 8.062, 2.242], [-1.553, 4.988, 2.242], [-1.553, 3.089, 2.242], [-4.659, 4.988, 2.242], [-4.659, 3.089, 2.242], [0.0, 2.501, 3.138], [0.0, 0.602, 3.138], [-6.212, 7.475, 3.138], [-6.212, 5.576, 3.138], [-3.106, 2.501, 3.138], [0.0, 5.576, 3.138], [-3.106, 7.475, 3.138], [-3.106, 5.576, 3.138], [0.0, 0.014, 4.931], [-6.212, 8.062, 4.931], [-6.212, 4.988, 4.931], [-3.106, 8.062, 4.931], [0.0, 4.988, 4.931], [0.0, 3.089, 4.931], [-3.106, 4.988, 4.931], [-3.106, 3.089, 4.931], [1.555, 2.498, 5.832], [-7.762, 5.571, 5.828], [-4.658, 7.475, 5.844], [-4.658, 5.575, 5.836], [-1.554, 2.499, 5.822], [1.552, 5.573, 5.817], [-4.658, 2.503, 5.836], [-1.555, 5.578, 5.826], [1.546, 4.975, 7.6], [-7.753, 4.982, 7.62], [-1.562, 4.982, 7.616], [-4.649, 4.989, 7.633], [-1.552, 3.084, 7.605], [-4.652, 3.088, 7.635], [1.554, 3.079, 7.633], [-4.653, 8.057, 7.657], [-0.004, 0.591, 8.475], [-0.001, 5.566, 8.49], [-0.015, 2.487, 8.515], [-6.207, 5.586, 8.522], [-3.086, 2.495, 8.529], [-3.084, 7.466, 8.555], [-3.101, 5.572, 8.536], [-6.221, 7.481, 8.562], [3.082, 5.004, 10.245], [-0.004, 4.934, 10.249], [-6.198, 5.001, 10.301], [-3.033, 3.088, 10.306], [-0.034, 3.032, 10.306], [-3.076, 4.967, 10.339], [-3.057, 8.067, 10.364], [-6.251, 8.062, 10.402], [-4.658, 7.496, 11.216], [-4.52, 2.542, 11.27], [1.535, 5.485, 11.221], [-1.528, 5.576, 11.235], [-7.782, 5.464, 11.242], [1.442, 2.395, 11.324], [-4.645, 5.591, 11.275], [-1.538, 2.444, 11.382], [-6.322, 9.244, 12.96], [-0.041, 5.116, 13.107], [-4.504, 7.932, 13.111], [-3.087, 6.196, 13.16], [-6.176, 4.774, 13.25], [0.264, 2.151, 14.42], [-3.073, 3.106, 14.402], [-4.801, 7.767, 15.628], [1.515, 4.635, 16.24], [-1.713, 5.96, 16.29], [-7.764, 6.024, 17.23], [-1.537, 2.83, 17.354], [-4.756, 4.476, 16.961], [-6.242, 8.5, 19.182], [-0.024, 5.255, 19.347], [-3.228, 6.996, 19.212], [-0.03, 1.892, 20.292], [-3.176, 3.619, 20.118], [-6.366, 5.322, 20.371], [1.63, 4.368, 22.328], [-1.586, 6.008, 22.285], [-4.637, 7.695, 22.632]]}}], "notes_on_the_results": {"why_null": "Values of interface_energy_J_per_m2 and interface_energy_with_no_reservoir_J_per_m2 that aren't known to be sound are left out.", "notes": ["in its cell the two crystals have mixed, so the interface isn't abrupt: the barrier there is that of the mixed layer found, and not of the contact's own crystal and face, and the interface energy includes the heat of that reaction, as far as this thin cell and short search let it go", "the search could add or remove atoms at the chemical potentials given, as if from a reservoir", "the bulk lattices, and any relaxation that isn't's, with its printed forces, are from older builds, which hold a lanthanide's 4f shell in the core by other PAW files: pslibrary's, with an added f projector"]}, "run_times": ["structure search with the learned potential PET-MAD (175 atoms): 651 s on 16 vCPUs (AMD EPYC).", "r²SCAN relaxation in our DFT code (175 atoms): 268 s on 16 vCPUs (AMD EPYC).", "r²SCAN single point of a contact's cell in our DFT code (175 atoms): 185 s on 16 vCPUs (Intel Xeon).", "r²SCAN single point of the bulk semiconductor in our DFT code (4 atoms): 5 s on 16 vCPUs (Intel Xeon).", "r²SCAN single points of the bulk references in our DFT code, 2 runs (2 to 4 atoms): 5 to 9 s each on 8 vCPUs (AMD EPYC, Intel Xeon).", "r²SCAN single points of the bulk references in our DFT code, 2 runs (1 to 2 atoms): 4 to 7 s each on 16 vCPUs (AMD EPYC)."]}